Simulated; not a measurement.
{"formula": "LiSiTe2", "space_group": "P-1", "property": "electric field gradients and quadrupole couplings", "method": {"name": "r²SCAN+rVV10", "program": "dft", "known_error": "In our tests on 74 crystals, 83 quadrupole couplings of various elements lay typically 10% from the measured ones, and within 25% four times in five, though small ones can be far off."}, "notes": ["The gradients are for atoms at rest. Vzz is the tensor's principal value of largest size. A coupling is the size of eQVzz/h, for the isotope's tabulated quadrupole moment Q (Stone, IAEA, INDC(NDS)-0833, 2021). A site's number counts its element's sites in the structure's order.", "Spin–orbit coupling is left out, which can move the gradients at and beside Te. In our tests it moved some heavy elements' by next to nothing, and Bi's in Bi₂Se₃ by over half.", "The remaining notes are on the crystal's structure and ground state.", "The gap in r²SCAN+rVV10 is typically 20 to 30% too narrow, by our tests."], "structure": {"cell": {"a": 7.24, "b": 8.985, "c": 11.196, "alpha": 75.46, "beta": 77.34, "gamma": 71.1}, "sites": [["Li", "1a", 0, 0, 0], ["Li", "1f", 0.5, 0, 0.5], ["Li", "2i", 0.0092, 0.3485, 0.6866], ["Li", "2i", 0.4738, 0.3214, 0.1767], ["Si", "2i", 0.035, 0.0445, 0.2939], ["Si", "2i", 0.0441, 0.745, 0.601], ["Si", "2i", 0.0634, 0.6081, 0.9504], ["Te", "2i", 0.2392, 0.33, 0.4256], ["Te", "2i", 0.2415, 0.1534, 0.0946], ["Te", "2i", 0.2502, 0.0106, 0.7511], ["Te", "2i", 0.2612, 0.6638, 0.0775], ["Te", "2i", 0.2641, 0.5231, 0.745], ["Te", "2i", 0.2853, 0.8056, 0.4032]], "relaxed_in": "r²SCAN+rVV10", "starting_structure": "a guess, made by putting other elements into another crystal's structure, and relaxing or resizing it with learned potentials"}, "values": {"sites": {"Li1": {"Vzz_1e21_V_per_m2": 0.071, "asymmetry": 0.38, "Vzz_axis": "towards a neighbouring Te", "isotope": "7Li", "quadrupole_coupling_size_MHz": 0.069, "highest_NQR_line_MHz": 0.035}, "Li2": {"Vzz_1e21_V_per_m2": 0.078, "asymmetry": 0.28, "Vzz_axis": "towards a neighbouring Te", "isotope": "7Li", "quadrupole_coupling_size_MHz": 0.075, "highest_NQR_line_MHz": 0.038}, "Li3": {"Vzz_1e21_V_per_m2": 0.092, "asymmetry": 0.15, "Vzz_axis": "towards a neighbouring Te", "isotope": "7Li", "quadrupole_coupling_size_MHz": 0.089, "highest_NQR_line_MHz": 0.045}, "Li4": {"Vzz_1e21_V_per_m2": 0.053, "asymmetry": 0.14, "Vzz_axis": "towards a neighbouring Te", "isotope": "7Li", "quadrupole_coupling_size_MHz": 0.052, "highest_NQR_line_MHz": 0.026}, "Si1": {"Vzz_1e21_V_per_m2": -3.48, "asymmetry": 0.64}, "Si2": {"Vzz_1e21_V_per_m2": -3.74, "asymmetry": 0.59}, "Si3": {"Vzz_1e21_V_per_m2": -3.53, "asymmetry": 0.78}, "Te1": {"Vzz_1e21_V_per_m2": 53.6, "asymmetry": 0.09}, "Te2": {"Vzz_1e21_V_per_m2": -51.4, "asymmetry": 0.27}, "Te3": {"Vzz_1e21_V_per_m2": 53.4, "asymmetry": 0.12}, "Te4": {"Vzz_1e21_V_per_m2": 52.9, "asymmetry": 0.01}, "Te5": {"Vzz_1e21_V_per_m2": -50.1, "asymmetry": 0.41}, "Te6": {"Vzz_1e21_V_per_m2": -50.8, "asymmetry": 0.43}}}, "ground_state": {"method": "r²SCAN+rVV10", "program": "dft", "energy_above_hull_meV_per_atom": 0, "magnetic_order": "none"}, "run_times": {"this_property": ["r²SCAN+rVV10 single point with electric field gradients (24 atoms, 60 k-points): 21 s on 16 vCPUs (Intel Xeon)."]}}